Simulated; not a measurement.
{"material": "amorphous Si₆₆Ca₃₄ oxynitride with 33% N", "family": "silicate glasses and oxynitrides", "design": {"base": "Si", "second": "Ca", "second_percent": 34, "third": null, "third_percent": 0, "fourth": null, "fourth_percent": 0, "nitrogen": 33}, "nominal_atomic_percent": {"Ca": 14.02, "N": 19.39, "O": 39.37, "Si": 27.22}, "method": "One cell of this glass, which learned potentials quenched from the melt and DFT then relaxed. One cell's values scatter about the glass's. Springs kept the hot anions from pairing. So fast a quench leaves more disorder than a real glass has, and the composition may really crystallise or unmix. VASP then calculated the cells in r²SCAN+rVV10 at one k-point, without spin. A cell counts as relaxed if no force is over 0.15 eV/Å. A learned potential proposes how the ions follow a strain or a field, and directions in which it slides are pinned. That can leave one cell's modulus a fifth too high. The moduli are Voigt's averages, an upper bound. Neighbours are counted within 1.32 times the cation's usual distance to its three nearest anions, and their means are over the cations. The mean bond length averages each kind of bond's median. The formation energy is from the elements' crystals and molecules, whose runs had their own cutoff and k-meshes, with no correction. The electrons' responses are plain r²SCAN's. The spectrum is of independent electrons on a finer mesh, with the empty bands raised by HSE06's shift. Tauc's line is fitted where α is 30,000 to 200,000 per cm, and no gap is given where it ends well below the cells' lowest transitions. The index is at 633 nm, from ε∞ in a finite field, with that spectrum's dispersion.", "check_against_measurements": {"summary": "Against measurements on dense films and bulk glasses of oxides and oxynitrides, this method's mean error, and its root-mean-square error in a change, were: density 1% low and 5% (45 cases); Young's modulus 18% low and 21% (29 cases); index 1% high and 3% (34 cases); dielectric constant κ 3% low and 37% (76 cases); Tauc gap 13% low and 23% (31 cases, and 1 with no value). Over amorphous materials of all sorts, they were 1% high and 2% for 50 bond lengths, and 1% high and 13% for 53 coordination numbers. No formation energy or thermal conductivity was compared.", "properties": {"density": {"bar": "met", "least_change_taken_as_resolved": "12%"}, "Young's modulus": {"bar": "missed, with an error in a change of 21% (23% among films), against a bar of 11% and 64% for predicting no change", "least_change_taken_as_resolved": "26%"}, "refractive index": {"bar": "missed, with an error in a change of 4.1% among films, against a bar of 3.5% and 19% for predicting no change", "least_change_taken_as_resolved": "7%"}, "dielectric constant κ": {"bar": "missed, with an error in a change of 37% (45% among films), against a bar of 15% and 90% for predicting no change", "least_change_taken_as_resolved": "45%"}, "Tauc gap": {"bar": "missed, with an error in a change of 23%, against a bar of 9% and 39% for predicting no change", "least_change_taken_as_resolved": "26%"}, "mean bond length": {"bar": "missed, with an error in a change of 2.7% among films, against a bar of 2% and 22% for predicting no change", "least_change_taken_as_resolved": "4%"}, "mean coordination number": {"bar": "missed, with an error in a change of 13% (15% among films), against a bar of 10% and 69% for predicting no change", "least_change_taken_as_resolved": "17%"}}}, "atoms_in_the_cell": {"Ca": 14, "N": 20, "O": 40, "Si": 28}, "density_g_per_cm3": 2.783, "youngs_modulus_gpa": 100.163, "mean_coordination": 4.738, "mean_bond_length_angstrom": 2.003, "formation_energy_ev_per_atom": -2.468, "bulk_modulus_gpa": 77.873, "shear_modulus_gpa": 38.955, "failures": [], "structure_from_the_learned_potential": {"cubic_cell_side_angstrom": 11.08, "positions_angstrom": {"Ca": [[4.056, 6.655, 5.561], [4.116, 8.551, 1.733], [0.16, 7.826, 0.125], [8.796, 5.414, 2.058], [7.964, 10.254, 5.607], [7.752, 6.931, 6.344], [0.447, 2.815, 2.955], [10.822, 2.014, 10.337], [7.991, 10.383, 9.081], [3.667, 10.75, 4.416], [10.815, 0.659, 6.494], [4.666, 1.61, 8.117], [6.13, 4.079, 10.318], [5.14, 0.52, 0.135]], "N": [[6.722, 2.247, 0.585], [1.694, 9.997, 6.004], [2.81, 4.71, 0.308], [9.22, 4.997, 6.464], [4.649, 8.385, 8.703], [1.979, 1.991, 0.856], [9.438, 6.283, 10.76], [7.701, 1.841, 2.8], [6.904, 8.218, 1.903], [8.434, 8.808, 10.634], [1.865, 7.347, 4.771], [0.757, 10.565, 0.236], [4.328, 10.541, 6.816], [2.431, 10.049, 8.907], [6.341, 4.55, 2.111], [2.603, 7.551, 10.586], [8.46, 4.092, 9.296], [7.602, 5.488, 4.385], [9.618, 9.505, 1.965], [10.863, 4.45, 8.812]], "O": [[9.584, 1.012, 1.055], [0.547, 0.419, 2.493], [2.407, 1.214, 7.156], [4.225, 2.526, 10.29], [9.278, 2.461, 7.577], [5.069, 2.297, 3.023], [4.638, 5.847, 9.698], [0.138, 7.881, 6.808], [0.84, 8.112, 2.353], [9.529, 3.481, 3.989], [5.134, 9.332, 3.693], [2.286, 5.535, 8.793], [6.943, 6.746, 9.46], [7.608, 2.893, 5.301], [9.087, 7.572, 8.329], [7.485, 8.427, 4.652], [5.717, 10.926, 9.078], [3.059, 6.534, 2.439], [8.574, 1.3, 9.784], [9.274, 0.815, 4.806], [3.082, 10.795, 2.159], [5.614, 6.395, 7.178], [4.094, 9.709, 11.005], [1.909, 3.769, 6.954], [2.912, 3.815, 2.963], [9.542, 9.929, 7.242], [7.35, 10.762, 0.985], [9.785, 6.969, 3.119], [5.489, 6.859, 3.695], [0.952, 2.129, 5.072], [1.836, 3.027, 9.487], [3.556, 2.464, 5.189], [6.559, 2.568, 8.388], [1.017, 5.4, 2.561], [0.215, 0.513, 8.772], [10.182, 3.866, 0.487], [6.811, 9.349, 7.325], [11.069, 9.002, 9.235], [10.754, 9.076, 4.513], [4.894, 4.601, 4.48]], "Si": [[3.411, 8.873, 9.819], [9.77, 4.723, 10.259], [10.248, 8.617, 7.854], [10.364, 8.413, 3.081], [8.489, 4.327, 5.139], [10.55, 10.819, 1.439], [7.989, 9.187, 1.121], [2.537, 5.046, 1.941], [6.171, 5.349, 3.598], [7.924, 1.204, 1.195], [2.137, 2.412, 6.067], [5.49, 6.895, 8.7], [9.498, 4.125, 7.809], [3.05, 6.003, 10.165], [8.547, 2.092, 4.223], [6.395, 8.297, 3.487], [4.147, 3.287, 3.902], [2.777, 2.979, 10.851], [6.429, 2.867, 2.153], [2.685, 10.562, 7.229], [8.434, 7.33, 9.883], [1.568, 6.901, 3.206], [8.09, 2.458, 8.803], [1.863, 0.406, 1.392], [1.419, 4.226, 8.458], [0.871, 10.386, 9.55], [5.378, 9.786, 7.92], [0.92, 8.576, 5.526]]}}, "structure_relaxed_by_dft": {"cubic_cell_side_angstrom": 11.06, "positions_angstrom": {"Ca": [[4.182, 7.157, 5.404], [4.102, 8.584, 1.714], [0.111, 7.776, 0.187], [8.916, 5.179, 2.082], [7.961, 10.226, 5.63], [7.799, 6.815, 6.287], [0.508, 2.75, 2.943], [10.963, 2.024, 10.341], [7.971, 10.389, 9.157], [3.584, 10.766, 4.457], [10.784, 0.646, 6.47], [4.58, 1.623, 8.198], [6.084, 4.204, 10.36], [5.189, 0.527, 0.217]], "N": [[6.711, 2.339, 0.454], [1.636, 9.979, 5.992], [2.816, 4.722, 0.325], [9.218, 4.823, 6.433], [4.661, 8.398, 8.739], [1.964, 1.991, 0.875], [9.445, 6.235, 10.711], [7.796, 1.848, 2.573], [6.654, 8.699, 1.959], [8.333, 8.708, 10.648], [1.842, 7.35, 4.79], [0.817, 10.509, 0.26], [4.293, 10.505, 6.834], [2.379, 9.99, 8.877], [6.398, 4.554, 2.033], [2.619, 7.56, 10.632], [8.409, 4.095, 9.284], [7.656, 5.405, 4.354], [9.577, 9.544, 1.955], [10.823, 4.291, 8.789]], "O": [[9.748, 1.08, 1.062], [0.65, 0.348, 2.538], [2.374, 1.198, 7.138], [4.247, 2.524, 10.352], [9.15, 2.309, 7.688], [5.117, 2.306, 2.957], [4.554, 5.822, 9.569], [0.113, 7.844, 6.838], [0.804, 8.11, 2.39], [9.563, 3.412, 3.917], [4.886, 9.072, 4.008], [2.131, 5.579, 8.837], [6.883, 6.648, 9.462], [7.618, 2.758, 5.165], [9.017, 7.522, 8.313], [7.435, 8.403, 4.666], [5.698, 10.936, 9.106], [3.058, 6.554, 2.473], [8.562, 1.401, 10.047], [9.294, 0.734, 4.687], [3.183, 10.821, 2.184], [5.629, 6.494, 7.093], [3.99, 9.793, 10.993], [1.933, 3.751, 6.958], [2.927, 3.815, 2.96], [9.517, 9.907, 7.27], [7.487, 10.864, 0.686], [9.63, 6.994, 2.909], [5.588, 6.812, 3.552], [0.946, 2.128, 5.07], [1.91, 3.03, 9.475], [3.56, 2.438, 5.141], [6.498, 2.512, 8.461], [1.011, 5.408, 2.562], [0.159, 0.479, 8.79], [10.167, 3.813, 0.47], [6.819, 9.39, 7.367], [10.988, 8.954, 9.281], [10.632, 8.966, 4.541], [4.963, 4.577, 4.427]], "Si": [[3.39, 8.878, 9.821], [9.755, 4.678, 10.219], [10.192, 8.576, 7.879], [10.275, 8.406, 3.052], [8.496, 4.196, 5.085], [10.591, 10.812, 1.471], [7.939, 9.3, 1.101], [2.549, 5.06, 1.959], [6.227, 5.301, 3.542], [8.063, 1.348, 0.825], [2.152, 2.409, 6.049], [5.46, 6.897, 8.641], [9.446, 3.989, 7.803], [3.005, 6.014, 10.151], [8.567, 1.995, 4.047], [6.306, 8.336, 3.531], [4.193, 3.278, 3.87], [2.803, 2.989, 10.878], [6.479, 2.862, 2.052], [2.645, 10.52, 7.224], [8.38, 7.253, 9.872], [1.564, 6.906, 3.231], [8.0, 2.464, 8.939], [1.931, 0.381, 1.39], [1.409, 4.203, 8.445], [0.848, 10.329, 9.558], [5.369, 9.8, 7.944], [0.869, 8.54, 5.538]]}}, "run_times": ["melt and quench on the learned potential PET-MAD-S 1.6 (with VASP's single points, to correct its pressure), 6 runs (102 to 104 atoms): 4,792 to 6,702 s each on 4 vCPUs (AMD EPYC).", "r²SCAN+rVV10 relaxation in VASP, 6 runs (102 to 104 atoms): 290 to 1,053 s each on 16 vCPUs (AMD EPYC, Intel Xeon).", "r²SCAN response to a field in VASP, 4 runs (102 to 104 atoms): 828 to 3,138 s each on 16 vCPUs (AMD EPYC, Intel Xeon).", "r²SCAN+rVV10 force constants in VASP, 4 runs (102 to 104 atoms): 579 to 954 s each on 16 vCPUs (AMD EPYC, Intel Xeon).", "r²SCAN+rVV10 elastic constants in VASP, 6 runs (102 to 104 atoms): 653 to 1,646 s each on 16 vCPUs (AMD EPYC, Intel Xeon).", "HSE06 levels in VASP, 4 runs (102 to 104 atoms): 160 to 244 s each on 16 vCPUs (AMD EPYC, Intel Xeon).", "r²SCAN optical spectrum in VASP, 4 runs (102 to 104 atoms): 459 to 944 s each on 16 vCPUs (AMD EPYC, Intel Xeon)."]}